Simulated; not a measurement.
{"formula": "C38H28N2O8", "space_group": "P-1", "property": "effective masses", "method": {"name": "r²SCAN+rVV10 without spin–orbit coupling or phonons, as the bare bands' conductivity masses, averaged over each edge's carriers at 300 K", "program": "The DFT code and BoltzTraP2 26.3.1"}, "notes": ["A carrier's mass is the harmonic mean over directions.", "The distance to the next band is the least at one k-point, among the states within 0.1 eV of the edge.", "A density-of-states mass gives the effective density of states at 300 K, and can lie under the conductivity mass where a band isn't parabolic.", "Values are capped at 50 mₑ. A heavier mass is only rough, and the interpolation's noise can make it far too light.", "Coordinates of k are in the reciprocal axes of the conventional cell.", "The remaining notes are on the crystal's structure and ground state.", "In a crystal of molecules, the gap in r²SCAN+rVV10 was typically 35 to 45% narrower than by G₀W₀ in our tests."], "values": {"electron_mass_mₑ": 5.8, "electron_masses_by_direction_mₑ": {"at 4° from a": 2.7, "at 10° from the normal to the ac plane": 6.8, "normal to the ab plane": "over 50"}, "electron_density_of_states_mass_mₑ": 4.6, "effective_density_of_conduction_states_at_300_K_per_cm3": 2.5e+20, "conduction_bottom_at": "zone-boundary point k = (0.5, 0, −0.5)", "distance_to_the_next_conduction_band_eV": 0.69, "hole_mass_mₑ": 21, "hole_masses_by_direction_mₑ": {"at 15° from the normal to the ac plane": 10, "at 14° from a": 28, "at 8° from the normal to the ab plane": "over 50"}, "hole_density_of_states_mass_mₑ": 9.0, "effective_density_of_valence_states_at_300_K_per_cm3": 6.8e+20, "valence_top_at": "zone-boundary point k = (0.5, 0, −0.5)", "distance_to_the_next_valence_band_eV": 0.0}, "structure": {"cell": {"a": 6.463, "b": 7.933, "c": 15.281, "alpha": 96.17, "beta": 101.5, "gamma": 102.23}, "sites": [["C", "2i", 0.0211, 0.1303, 0.1961], ["C", "2i", 0.0556, 0.4466, 0.193], ["C", "2i", 0.1008, 0.9892, 0.2206], ["C", "2i", 0.1404, 0.3017, 0.2291], ["C", "2i", 0.2338, 0.5665, 0.4439], ["C", "2i", 0.1897, 0.2735, 0.6512], ["C", "2i", 0.2205, 0.2697, 0.9911], ["C", "2i", 0.2473, 0.162, 0.5887], ["C", "2i", 0.3047, 0.0184, 0.2783], ["C", "2i", 0.2968, 0.1308, 0.0211], ["C", "2i", 0.3406, 0.3316, 0.2923], ["C", "2i", 0.3265, 0.4367, 0.6872], ["C", "2i", 0.4223, 0.1881, 0.3139], ["C", "2i", 0.4247, 0.6163, 0.4043], ["C", "2i", 0.4579, 0.3095, 0.8979], ["C", "2i", 0.476, 0.5071, 0.3369], ["C", "2i", 0.4367, 0.2194, 0.5601], ["C", "2i", 0.4603, 0.0761, 0.9863], ["C", "2i", 0.4571, 0.8285, 0.0762], ["H", "2i", 0.0088, 0.8568, 0.194], ["H", "2i", 0.0018, 0.6187, 0.547], ["H", "2i", 0.1345, 0.8903, 0.8507], ["H", "2i", 0.0382, 0.2344, 0.6719], ["H", "2i", 0.0907, 0.3114, 0.0163], ["H", "2i", 0.1882, 0.5045, 0.8904], ["H", "2i", 0.144, 0.033, 0.5614], ["H", "2i", 0.2262, 0.0669, 0.0709], ["H", "2i", 0.2828, 0.5229, 0.7367], ["H", "2i", 0.3706, 0.9085, 0.2958], ["H", "2i", 0.3296, 0.8595, 0.1067], ["H", "2i", 0.4218, 0.7889, 0.6388], ["H", "2i", 0.4804, 0.1387, 0.5084], ["H", "2i", 0.5198, 0.3826, 0.8488], ["O", "2i", 0.1189, 0.4054, 0.4189], ["O", "2i", 0.1328, 0.6085, 0.8675], ["O", "2i", 0.1507, 0.6008, 0.2139], ["O", "2i", 0.1901, 0.6721, 0.499], ["N", "2i", 0.2978, 0.3576, 0.93]], "relaxed_in": "r²SCAN+rVV10", "starting_structure": "a measured one from the Crystallography Open Database"}, "ground_state": {"method": "r²SCAN+rVV10", "program": "dft", "energy_above_hull_meV_per_atom": 195, "magnetic_order": "none"}, "notes_on_the_results": {"notes": ["Electrons, whose edge lies at the zone-boundary point k = (0.5, 0, −0.5): 2.71 mₑ at 4° from a, 6.77 at 10° from the normal to the ac plane and 11000 normal to the ab plane, with a harmonic mean of 5.81. Their density-of-states mass, with all bands and valleys, is 4.60 mₑ. At the edge's own wavevector, the next band lies 0.84 eV higher. Among the states within 0.1 eV of the edge, that vertical distance falls to about 0.69 eV.", "Holes, whose edge lies at the zone-boundary point k = (0.5, 0, −0.5): 10.2 mₑ at 15° from the normal to the ac plane, 27.9 at 14° from a and 110 at 8° from the normal to the ab plane, with a harmonic mean of 21.0. Their density-of-states mass, with all bands and valleys, is 8.98 mₑ. At the edge's own wavevector, the next band lies 0.07 eV lower. Among the states within 0.1 eV of the edge, that vertical distance falls to zero.", "The remaining notes are on the crystal's structure and ground state.", "Its volume ends 8% smaller than in the measured structure from which it began. The calculation leaves out thermal and zero-point expansion."], "on_the_method": {"known_error": "We have no test on crystals of molecules or on bands as narrow as its electrons' and holes', whose masses depend strongly on the functional, and whose real carriers often hop as small polarons."}}, "run_times": {"this_property": ["r²SCAN+rVV10 single point with band energies, 4 runs (76 atoms, 18 k-points): from 36 s (bands at 43 k-points) to 2.6 min (bands at 320 k-points) on 16 vCPUs, summing to 5.4 min.", "BoltzTraP2, band interpolation and Boltzmann transport (76 atoms, 5 bands, 162 irreducible k-points): 3 s on 4 vCPUs (AMD EPYC).", "Together these used 86 vCPU-minutes."]}}